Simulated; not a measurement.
{"formula": "Ba6Ag2AuO", "space_group": "P2_1/c", "property": "Mössbauer parameters", "of": {"nucleus": "197Au"}, "method": {"name": "r²SCAN", "program": "dft", "known_error": "Those of linear gold(I) were 11 to 38% too small, and those of square-planar gold(III) up to 1.9 mm/s off, most of all where the measured one is near zero."}, "notes": ["Spin–orbit coupling is left out, which can move the gradients at and beside Au. In our tests it moved some heavy elements' by next to nothing, and Bi's in Bi₂Se₃ by over half.", "The line was fitted to shifts from −1.47 to +2.45 mm/s, so one outside that range may be further off."], "values": {"sites": {"Au": {"isomer_shift_mm_per_s": null, "quadrupole_splitting_mm_per_s": -0.56, "Vzz_1e21_V_per_m2": -5.3, "asymmetry": 0.18, "Vzz_axis": "towards a neighbouring Ba"}}}, "structure": {"cell": {"a": 7.804, "b": 8.502, "c": 13.665, "beta": 124}, "sites": [["Ba", "4e", 0.1417, 0.1683, 0.4418], ["Ba", "4e", 0.2828, 0.7011, 0.4424], ["Ba", "4e", 0.3875, 0.0289, 0.2712], ["Ag", "4e", 0.2062, 0.1003, 0.749], ["Au", "2a", 0, 0, 0], ["O", "2d", 0.5, 0, 0.5]], "relaxed_in": "r²SCAN", "starting_structure": "a calculated one from the Alexandria database"}, "ground_state": {"method": "r²SCAN", "program": "dft", "energy_above_hull_meV_per_atom": 61, "magnetic_order": "none"}, "notes_on_the_results": {"notes": ["The parameters are for atoms at rest. Velocities are for the γ ray of 77.3 keV. The splitting has the sign of eQVzz, for the ground level's tabulated quadrupole moment Q of +547 mb (Stone, IAEA, INDC(NDS)-0833, 2021).", "At Au the isomer shift comes out as +9.23 mm/s.", "At Au, a coarser mesh of k-points changes the quadrupole splitting by 0.06 mm/s.", "By Löwdin's projections in the DFT code, Au's d orbitals hold 9.69 electrons, and dxy + dx²−y² − (dxz + dyz)/2 − dz² is −0.01, with z along the axis of Vzz. These counts move charge from anions to cations, so they compare only between sites with like neighbours, and to about 0.03 electron. A positive imbalance makes Vzz more positive, but uneven p orbitals, which aren't counted, often outweigh it.", "The isomer shift is against a source in Pt, from the density at the nucleus by a straight line that is fitted to the measured shifts of 12 sites. It misses those by nearly a fifth of their range, so the shift isn't given as a value."]}, "run_times": {"this_property": ["r²SCAN single point with electric field gradients (20 atoms, 240 k-points): 1.8 min on 16 vCPUs (Intel Xeon).", "r²SCAN single point with electric field gradients on a coarser k-mesh as a check (20 atoms, 120 k-points): 2.9 min on 4 vCPUs (Intel Xeon).", "r²SCAN single point (20 atoms, 120 k-points): 38 s on 16 vCPUs (Intel Xeon).", "Together these used 51 vCPU-minutes."]}}